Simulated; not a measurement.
{"formula": "FeCl4", "space_group": "Cmmm", "property": "band gap", "method": {"name": "HSE06, without phonons or spin–orbit coupling", "program": "dft", "known_error": "In our tests HSE06 left no gap in two magnets that are measured to have one of about 1 eV or more."}, "notes": ["The calculation keeps the crystal's symmetry, so it could miss a gap that needs orbitals or charges to order, or atoms to pair.", "The remaining notes are on the crystal's structure and ground state.", "r²SCAN+U+rVV10 can choose the wrong magnetic order, or give one to a crystal that really has none."], "caution": "The crystal's structure or ground state is in some doubt; see the notes after the results.", "structure": {"cell": {"a": 7.284, "b": 9.061, "c": 3.433}, "sites": [["Fe", "2d", 0, 0, 0.5], ["Cl", "4h", 0.3134, 0, 0.5], ["Cl", "4i", 0, 0.1832, 0]], "relaxed_in": "r²SCAN+U+rVV10 (U = 2.5 eV on Fe)", "starting_structure": "a calculated one from the Materials Project"}, "values": {"band_gap_eV": 0.0, "sizes_of_the_largest_moments_within_atomic_spheres_μB": {"Fe": 3.87, "Cl": 0.12}}, "ground_state": {"method": "r²SCAN+U+rVV10", "program": "dft", "energy_above_hull_meV_per_atom": 178, "band_gap_eV": 0.0, "magnetic_order": "antiferromagnetic", "kind_of_order_is_decided_in_this_method": false}, "notes_on_the_results": {"notes": ["The remaining notes are on the crystal's structure and ground state.", "The magnetic order is undecided, since the lowest states are too close to rank with confidence.", "The crystal comes out as a metal with its U, which suits insulators: a U favours moments, and an order of charges or orbitals that would open a gap can be missed."]}, "run_times": {"this_property": ["HSE06 single point with band energies, 2 runs (10 atoms, 72 k-points, bands at 5 k-points, spin-polarised): 58 to 70 s each on 16 vCPUs (Intel Xeon).", "PBEsol+U single point, 6 runs (10 atoms, 12 k-points, spin-polarised): 6 to 10 s each on 4 vCPUs (Intel Xeon), summing to 50 s.", "PBEsol+U search for the lowest filling of the orbitals (10 atoms, 12 k-points, spin-polarised, light settings): 5 s on 4 vCPUs (Intel Xeon Platinum 8488C).", "Together these used 38 vCPU-minutes."]}}